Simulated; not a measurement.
{"material": "Ir2Si", "space_group": "Pnma (62)", "method": "Plane-wave PAW DFT in our DFT code, on a perfect, fully ordered crystal, which may really be disordered, or stable only at another pressure or temperature. The main method, r²SCAN, relaxed it at 0 K within its space group, and searched its primitive cell for a lower electronic or magnetic state. Its Fermi surface is in r²SCAN, PBEsol, LAK (the meta-GGA of Lebeda, Aschebrock and Kümmel), HSE06 and r²SCAN with spin–orbit coupling, all from that structure and any moments, with no further search. Spin–orbit coupling is left out unless it's named. The interpolated bands were cut into sheets at a row of energies, for a thermal mean at 295 K, and Chambers's formula was summed over the electrons' semiclassical orbits on them, without magnetic breakdown. Except in any section on phonons, the scattering isn't calculated. Every state is assumed to have either the same mean free path λ or the same relaxation time, whose size then cancels from the weak-field Hall coefficient.", "definitions": "The Hall tensor R is that of E = (R B) × J, and is negative for electrons. Its mean is a third of its trace. The Hall density is 1/|eR|, from that mean, and counts the carriers only for a single round pocket. ρλ is the resistivity times an equal path, and its mean is that of the mean conductivity. The Hall mobility is the size of the mean R over the mean resistivity, so in an anisotropic metal it mixes directions. It's left out where the anisotropy is extreme, or puts it above the mobility for every choice of axes. The ballistic conductance is per area of the named plane. x lies along a, y in the plane of a and b, and z at right angles to both.", "tests": "Our tests, as shares of a Hall tensor's largest component (or of 0.5e-10 m³/C, if that is more), for assumed scattering: in the main method, finer meshes and sheets moved about 4,000 metals' tensors at 0 K by a median 0.3%, about one in 100 by over 10%, and the worst by 56%. Our own sum over the triangles stands in for the orbits where the usual sheets failed, where ρλ differs over tenfold between directions, or where the tensors at 0 and 295 K lie very far apart. In PBEsol, VASP with BoltzTraP2 repeated 131 cells of up to 8 atoms within a median 2.5% for equal paths and 5% for equal times, though a tenth were over about 20% off, and the worst 73%. The finer settings moved the mean transverse magnetoresistance at 100 T nm by a median 0.3% of itself and up to 20%, where it's over 0.001%. HSE06's k-mesh is twice as coarse as the others', and neither it nor the phonons' meshes were tested.", "lab_check": "Our Hall coefficients missed their lab check, which was fixed beforehand for equal paths. In 15 nonmagnetic compounds at room temperature, two of them silicides and none an aluminide, the main method's differed from the measured ones by a median 59%, with one sign wrong, and 5 of 14 elements' signs were wrong too. For equal times the compounds' differed by 57%, with no sign wrong. With the phonons' own scattering they differed by 39%, with no sign wrong, in the 14 that gave a value. Most of the measurements are of films or were read off figures, and three doubtful ones were left out. Other studies of three of our worst misses, which we looked for only afterwards, differ from those used by up to tenfold and lie nearer to ours, so these figures may overstate our errors up to twofold.", "series": ["The Ir–Si system: Hall coefficients", "Crystals in Pnma with 4 Si and 4+4 X in the primitive cell: Hall coefficients"], "doubts": ["Some of these results are doubtful; see the notes after them."], "with_the_phonons'_scattering": "Its phonons weren't calculated, so its stability is unchecked too.", "Hall_coefficient_at_295_K_for_assumed_scattering_1e-10_m3_C": {"r²SCAN": {"equal_mean_free_paths": {"field along a": 1.99, "field along b": -0.069, "field along c": -1.09, "mean": 0.278}, "equal_relaxation_times": {"field along a": 4.38, "field along b": 2.02, "field along c": 1.02, "mean": 2.48}}, "PBEsol": {"equal_mean_free_paths": {"field along a": 1.54, "field along b": 0.012, "field along c": -1.1, "mean": 0.15}, "equal_relaxation_times": {"field along a": 4.2, "field along b": 2.16, "field along c": 1.23, "mean": 2.53}}, "LAK": {"equal_mean_free_paths": {"field along a": 2.32, "field along b": -0.547, "field along c": -1.04, "mean": 0.242}, "equal_relaxation_times": {"field along a": 4.64, "field along b": 1.56, "field along c": 0.863, "mean": 2.35}}, "HSE06": {"equal_mean_free_paths": {"field along a": 2.5, "field along b": -1.08, "field along c": -1.04, "mean": 0.124}, "equal_relaxation_times": {"field along a": 4.71, "field along b": 0.997, "field along c": 0.429, "mean": 2.05}}, "r²SCAN with spin–orbit coupling": {"equal_mean_free_paths": {"field along a": 3.96, "field along b": -0.975, "field along c": -0.656, "mean": 0.776}, "equal_relaxation_times": {"field along a": 5.49, "field along b": 0.318, "field along c": 0.887, "mean": 2.23}}}, "its_mean_for_equal_paths": {"sign": "All 5 methods with a value have it positive, though they share that assumption.", "range_across_methods_1e-10_m3_C": 0.652, "as_percent_of_their_mean_size": 210.0}, "from_that_mean": {"r²SCAN": {"sign": "as of holes", "Hall_density_1e22_per_cm3": 22.4, "Hall_density_per_atom": 3.02, "Hall_mobility_for_each_nm_of_path_cm2_V_s": 0.16}, "LAK": {"sign": "as of holes", "Hall_density_1e22_per_cm3": 25.7, "Hall_density_per_atom": 3.46, "Hall_mobility_for_each_nm_of_path_cm2_V_s": 0.134}, "r²SCAN with spin–orbit coupling": {"sign": "as of holes", "Hall_density_1e22_per_cm3": 8.05, "Hall_density_per_atom": 1.08, "Hall_mobility_for_each_nm_of_path_cm2_V_s": 0.398}}, "by_band_in_r²SCAN_for_equal_paths": {"about": "The bands near the Fermi level, upwards in energy, but for those with next to no part. Two that a screw axis sticks together on a face of the zone count as one.", "bands": [{"percent_of_the_conductivity": 50.3, "part_of_the_mean_Hall_coefficient_1e-10_m3_C": 3.07}, {"percent_of_the_conductivity": 49.7, "part_of_the_mean_Hall_coefficient_1e-10_m3_C": -2.79}]}, "magnetoresistance": {"about": "The rise of the resistivity in a field, in % and to no finer than 0.001, for equal paths. It depends only on the field times the path. A mean is over fields and currents along x, y and z. These values have no lab check.", "transverse_mean": {"r²SCAN": {"100 T nm": 1.6, "1000 T nm": 41.0}, "PBEsol": {"100 T nm": 1.7, "1000 T nm": 43.0}, "LAK": {"100 T nm": 1.5, "1000 T nm": 39.0}, "HSE06": {"100 T nm": 1.4, "1000 T nm": 36.0}, "r²SCAN with spin–orbit coupling": {"100 T nm": 2.0, "1000 T nm": 49.0}}, "longitudinal_mean": {"r²SCAN": {"100 T nm": 0.93, "1000 T nm": 21.0}, "PBEsol": {"100 T nm": 0.92, "1000 T nm": 21.0}, "LAK": {"100 T nm": 0.81, "1000 T nm": 21.0}, "HSE06": {"100 T nm": 0.76, "1000 T nm": 21.0}, "r²SCAN with spin–orbit coupling": {"100 T nm": 0.71, "1000 T nm": 17.0}}, "in_r²SCAN_at_100_T_nm": {"field along x": {"current along x": 1.1, "current along y": 0.72, "current along z": 2.8}, "field along y": {"current along x": 1.0, "current along y": 0.32, "current along z": 2.6}, "field along z": {"current along x": 2.2, "current along y": 0.58, "current along z": 1.4}}}, "Fermi_surface": {"r²SCAN": {"rho_lambda_1e-16_ohm_m2": {"along a": 15.4, "along b": 15.9, "along c": 22.5, "mean": 17.4}, "mean_speed_1e5_m_s": 3.73, "ballistic_conductance_1e15_S_m2": {"(001)": 0.361, "(100)": 0.468, "(010)": 0.452, "(110)": 0.457, "(101)": 0.427, "(011)": 0.445, "(111)": 0.443}}, "PBEsol": {"rho_lambda_1e-16_ohm_m2": {"along a": 15.4, "along b": 15.8, "along c": 21.3, "mean": 17.1}, "mean_speed_1e5_m_s": 3.44, "ballistic_conductance_1e15_S_m2": {"(001)": 0.375, "(100)": 0.471, "(010)": 0.455, "(110)": 0.459, "(101)": 0.433, "(011)": 0.451, "(111)": 0.447}}, "LAK": {"rho_lambda_1e-16_ohm_m2": {"along a": 16.0, "along b": 15.9, "along c": 24.5, "mean": 18.0}, "mean_speed_1e5_m_s": 3.77, "ballistic_conductance_1e15_S_m2": {"(001)": 0.339, "(100)": 0.449, "(010)": 0.445, "(110)": 0.446, "(101)": 0.409, "(011)": 0.434, "(111)": 0.431}}, "HSE06": {"rho_lambda_1e-16_ohm_m2": {"along a": 16.2, "along b": 15.9, "along c": 28.3, "mean": 18.7}, "mean_speed_1e5_m_s": 4.54, "ballistic_conductance_1e15_S_m2": {"(001)": 0.307, "(100)": 0.44, "(010)": 0.437, "(110)": 0.44, "(101)": 0.394, "(011)": 0.422, "(111)": 0.421}}, "r²SCAN with spin–orbit coupling": {"rho_lambda_1e-16_ohm_m2": {"along a": 17.5, "along b": 15.6, "along c": 30.8, "mean": 19.5}, "mean_speed_1e5_m_s": 3.14, "ballistic_conductance_1e15_S_m2": {"(001)": 0.279, "(100)": 0.404, "(010)": 0.433, "(110)": 0.43, "(101)": 0.366, "(011)": 0.416, "(111)": 0.414}}}, "at_0_K": {"Hall_coefficient_1e-10_m3_C": {"r²SCAN": {"equal_mean_free_paths": {"field along a": 2.77, "field along b": 0.302, "field along c": -1.09, "mean": 0.66}, "equal_relaxation_times": {"field along a": 4.69, "field along b": 2.13, "field along c": 1.03, "mean": 2.62}}}, "largest_change_of_a_component_with_finer_meshes_and_sheets_in_r²SCAN": {"equal_mean_free_paths": {"1e-10_m3_C": 0.006, "percent_of_the_largest_component": 0.2}, "equal_relaxation_times": {"1e-10_m3_C": 0.007, "percent_of_the_largest_component": 0.1}}}, "copper_calculated_likewise": {"Hall_coefficient_at_295_K_1e-10_m3_C": {"with_the_phonons'_scattering": {"r²SCAN": -0.399, "PBEsol": -0.389, "RPBE": -0.477}, "equal_mean_free_paths": {"r²SCAN": -0.357, "PBEsol": -0.358, "LAK": -0.35, "HSE06": -0.375}, "equal_relaxation_times": {"r²SCAN": -0.452, "PBEsol": -0.453, "LAK": -0.444, "HSE06": -0.472}}, "transverse_magnetoresistance_at_100_T_nm_percent": {"r²SCAN": 0.027, "PBEsol": 0.027, "LAK": 0.027, "HSE06": 0.028}}, "structure_in_r²SCAN": {"conventional_cell": {"lengths_A": [5.283, 3.9843, 7.6698], "angles_deg": [90.0, 90.0, 90.0]}, "primitive_vectors_A": [[5.283, 0.0, 0.0], [0.0, 3.9843, 0.0], [0.0, 0.0, 7.6698]], "fractional_sites": [["Ir", 0.0233, 0.25, 0.2001], ["Ir", 0.4767, 0.75, 0.7001], ["Ir", 0.9767, 0.75, 0.7999], ["Ir", 0.5233, 0.25, 0.2999], ["Ir", 0.1605, 0.25, 0.574], ["Ir", 0.3395, 0.75, 0.074], ["Ir", 0.8395, 0.75, 0.426], ["Ir", 0.6605, 0.25, 0.926], ["Si", 0.2066, 0.25, 0.8988], ["Si", 0.2934, 0.75, 0.3988], ["Si", 0.7934, 0.75, 0.1012], ["Si", 0.7066, 0.25, 0.6012]]}, "notes_on_the_results": {"doubts": ["In HSE06 the program warned of a possible lower state, with a gap or unpaired spins, though true metals can get that warning too. None was searched for.", "For a field along at least one axis, the Hall coefficient's sign depends on the scattering.", "In r²SCAN its bands' parts of the mean Hall coefficient for equal paths nearly cancel, so unequal scattering could change even its sign."]}, "run_times": ["r²SCAN relaxation of the crystal, with a search for lower electronic states, in our DFT code (12 atoms): 396 s on 32 vCPUs (AMD EPYC).", "r²SCAN Fermi sheets at 295 K, with their orbits in a magnetic field, in our DFT code (12 atoms): 332 s on 16 vCPUs (Intel Xeon).", "r²SCAN Fermi sheets at 0 K, with their orbits in a magnetic field, in our DFT code, 2 runs (12 atoms): 75 to 159 s each on 16 vCPUs (Intel Xeon).", "PBEsol Fermi sheets at 295 K, with their orbits in a magnetic field, in our DFT code (12 atoms): 429 s on 16 vCPUs (Intel Xeon).", "LAK Fermi sheets at 295 K, with their orbits in a magnetic field, in our DFT code (12 atoms): 269 s on 16 vCPUs (AMD EPYC 9755).", "HSE06 Fermi sheets at 295 K, with their orbits in a magnetic field, in our DFT code (12 atoms): 124 s on 16 vCPUs (AMD EPYC 9R45).", "r²SCAN with spin–orbit coupling Fermi sheets at 295 K, with their orbits in a magnetic field, in our DFT code (12 atoms): 282 s on 16 vCPUs (AMD EPYC)."]}